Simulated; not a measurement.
{"formula": "ScAlO3", "space_group": "Pnma", "property": "relaxed structure and ground state", "method": {"name": "r²SCAN+D3", "program": "dft", "in_general": "The crystal is relaxed with density functional theory in a plane-wave PAW code, using r²SCAN+D3, with spin. That is r²SCAN, a meta-GGA functional, with the D3(BJ) correction for dispersion forces. DFT starts from a learned potential's guess (PET-MAD or PET-OMat) where that lies near the starting structure, and from the starting structure too where the guess goes far. A few collinear magnetic orders are tried wherever a moment survives, and the relaxation keeps the starting symmetry unless such an order lowers it. All this is at 0 K, for perfectly ordered crystals, without zero-point energy, spin–orbit coupling or a Hubbard U. D3 adds an attraction between pairs of atoms, whose strength goes by their elements and their numbers of neighbours. It is used with Becke–Johnson damping and without its three-body term. D4 has one, but its pair terms differ too, since they depend on charges and have other fitted numbers. In the binding between layers, chains or molecules, that difference outweighed the triples in about half of 38 crystals that we compared. For some elements the pairs' strength can change abruptly with the number of neighbours, which put steps of up to 75 meV per atom in the energies of their measured crystals as we scaled the cells. Such steps turned up with Cr, Mn, Fe, Co, Ni, Ge, Mo, Tc, Ru, Pd, In, Sn, W, Re, Tl and Pb, though seldom with some of them."}, "structure": {"cell": {"a": 5.211, "b": 7.18, "c": 4.913}, "sites": [["Sc", "4c", 0.07, 0.25, 0.4784], ["Al", "4a", 0, 0, 0], ["O", "4c", 0.456, 0.25, 0.6204], ["O", "8d", 0.1945, 0.5614, 0.691]], "relaxed_in": "r²SCAN+D3", "starting_structure": "a measured one from the Crystallography Open Database", "before_relaxation": {"space_group": "Pnma", "cell": {"a": 5.231, "b": 7.2, "c": 4.936}, "sites": [["Sc", "4c", 0.0701, 0.25, 0.4794], ["Al", "4a", 0, 0, 0], ["O", "4c", 0.455, 0.25, 0.6201], ["O", "8d", 0.1941, 0.5611, 0.6909]]}}, "values": {"volume_Å3_per_atom": 9.19, "density_g_per_cm3": 4.33, "formation_energy_eV_per_atom": -3.625, "band_gap_eV": 5.21, "least_direct_gap_eV": 5.4, "magnetic_order": "none"}, "measured": ["Measured at 293 K: a = 5.231 Å, b = 7.200 Å and c = 4.936 Å (Yamanaka et al., Journal of Mineralogical and Petrological Sciences 95, 182, 2000; COD 1544886). The relaxed volume is 1.1% smaller. In the measured cell, the relaxed fractional coordinates put every atom within 0.01 Å of its measured place."], "notes_on_the_results": {"notes": ["Relaxed ScAlO₃: space group Pnma, 20 atoms in the primitive cell, 9.19 Å³ per atom, 4.33 g/cm³", "Neighbours: Sc has 8 O at 2.06 to 2.55 Å [1 more O at 3.00 Å]. Al has 6 O (2 at 1.88 and 4 at 1.90 Å) [AlO₆ octahedron]. O1 has 2 Al at 1.90 Å and 2 Sc at 2.06 and 2.13 Å. O2 has 2 Al at 1.88 and 1.90 Å (143° apart) and 3 Sc (1 at 2.10, 1 at 2.31 and 1 at 2.55 Å). The shortest Sc–Al distance is 2.87 Å, Sc–Sc 3.44 Å and Al–Al 3.58 Å.", "Formation energy: −3.625 eV per atom, from hcp Sc (space group P6_3/mmc, ferromagnetic in r²SCAN+D3, unlike the real metal; the moments lower it by about 40 meV per atom), fcc Al (space group Fm-3m) and O₂ molecules.", "Magnetism: no moments survive from a start with parallel spins.", "Band gap (r²SCAN+D3): 5.21 eV, indirect, from Γ to a point near k = (0, 0, 0.43). The least direct gap is 5.40 eV, at Γ. Here k is in the reciprocal axes of the conventional cell."]}, "run_times": {"this_calculation": ["r²SCAN+D3 single point, 2 runs (20 atoms): 12 s (216 k-points) and 25 s (72 k-points, spin-polarised) on 4 vCPUs (AMD EPYC).", "r²SCAN+D3 relaxation (20 atoms, 72 k-points, 8 steps): 15 s on 16 vCPUs (AMD EPYC).", "r²SCAN+D3 single point with band energies (20 atoms, 72 k-points, bands at 91 k-points): 8 s on 16 vCPUs (Intel Xeon).", "r²SCAN+D3 single point with band energies (20 atoms, 72 k-points, bands at 30 k-points): 10 s on 4 vCPUs (AMD EPYC).", "s-dftd3, D3 dispersion energies at several volumes (20 atoms): 1 s on 4 vCPUs (Intel Xeon).", "Together these used 9.3 vCPU-minutes."]}}